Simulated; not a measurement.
{"property": "core-level binding energies and their shifts (XPS)", "surface": "bare Cu(111)", "species": "ZrCl4 (zirconium tetrachloride), adsorbed whole. Its Zr is bonded to 5 Cu of the surface; 4 of its Cl are each bonded to 1 Cu of the surface.", "structure_from": "r²SCAN+rVV10 in our DFT code relaxed it, after a search with a learned potential. It's the lowest structure found in which the adsorbate stays whole, and its reactions, which may lead lower, weren't searched for. In that functional it lies at -1.39 eV from the clean slab and the free adsorbate.", "series": ["Core levels after adsorption of compounds of Zr on bare Cu(111), changing the ligands", "Core levels after adsorption of the compounds MCl4 on bare Cu(111), changing the central atom M", "Core levels after adsorption of ZrCl4 on the close-packed faces of bare metals, changing the metal", "Core levels after adsorption of ZrCl4 on bare Cu, changing the face", "Core levels after adsorption of ZrCl4 on the metals, nitrides and oxides that meet in selective deposition, changing the surface"], "slab": "The slab was cut from the bulk crystal, with 4 atomic layers. The lowest 2 are held at the bulk's places. Here its cell has 64 Cu, Zr and 4 Cl in all, on 0.88 nm², which makes 1.14 of the added species per nm².", "definition": "A binding energy is the energy that takes one electron out of that atom's core shell, with the other electrons relaxed and the nuclei held, as in the main line of an X-ray photoelectron spectrum (XPS). It counts from the Fermi level. For a shift from a gas, the clean face's work function is added. A shift is this line less the other, so that a positive one is a higher binding energy. Its initial-state part is the change in the depth of the shell's Kohn–Sham level without a hole, and its final-state part is the rest, which is negative where the hole is better screened. Satellites, multiplets and vibrations are left out.", "method": "Plane-wave PAW DFT in VASP 6.6.1, in r²SCAN, RPBE and PBEsol, all on that one structure, with a cutoff of 450 eV, real-space projectors, Gaussian smearing of 0.15 eV, a shifted 4×4 mesh, and the Coulomb kernel cut off across the vacuum. The PAW files are Cu, Zr_sv and Cl_GW. Each energy is the difference of two self-consistent total energies, with and without the hole (ΔSCF). The hole is spherical and has no spin, and the rest of the core is frozen. The runs have no spin. The electron goes to the Fermi level. Our own classical correction, for a charge and its mirror image with the calculated dipole, takes out the repulsion of the hole's periodic images. Charges are Bader's, from critic2, and count the hole's own. They're only a rough guide to a shift, since a hole makes its atom's basin swell, and the border between two atoms of one element moves easily. So a species' gain of Bader electrons overstates what the hole draws from the slab, most of all where its atom is bonded to the surface. A bond here is a distance within about 0.4 Å of the sum of two covalent radii.", "scale": "The calculation gives only differences, so each functional is made to match one measured line of each element, which no shift depends on: Zr 3d5/2 at 178.8 eV from the Fermi level in zirconium (as given by the X-Ray Data Booklet); Cl 2p3/2 at 207.39 eV in HCl gas (as given by Beach, 1985); Cu 2p3/2 at 932.7 eV from the Fermi level in copper (as given by the X-Ray Data Booklet).", "known_errors": "Our lab check was on faces of metals, clean and with atoms or small molecules. r²SCAN missed 19 measured shifts of the substrate's own top atoms by 0.07 eV on average, or 20% of their mean size (RPBE by 0.06 eV and PBEsol by 0.06 eV), and by 0.1 at most, and had the right sign in 15 of the 15 of 0.2 eV or more. It missed 34 binding energies by 0.20 eV on average, or 0.05% (RPBE by 0.26 eV and PBEsol by 0.27 eV), and by 0.7 at most. In a change of those from one species or surface to another it missed by 0.29 eV, or 23% of the changes' mean size. That met our own marks. It had no case like this one, with such a species on this sort of substrate, so these values' errors may be larger. A transition metal's own line in a compound is less sure: r²SCAN missed 6 measured shifts of Ti, Cr, Fe and Co between gases by 0.45 eV on average, or 18% (HSE06 by 0.30 eV). The scale of Zr is set in a metallic crystal, and carries over to other materials less well. On such scales r²SCAN's binding energies of gases were off from measurements by -0.1 to +0.1 eV for Sn, -1.2 to -0.3 eV for Ti, -1.1 to -0.3 eV for Cr, +0.3 to +0.4 eV for Fe and +0.2 to +0.9 eV for Co (at most 0.3%), and no other element was tested. A distance between such a line and another element's has that error too, and shifts between like compounds should be surer. On the molecules by which we chose the PAW files, r²SCAN's shifts differed on average from those of all-electron PySCF, whose whole core relaxes, by 0.05 eV for Zr (2%; 4 molecules; 0.05 eV in the final-state part alone), 0.09 eV for Cl (3%; 7 molecules; 0.03 eV in the final-state part alone) and 0.09 eV for Cu (16%; 3 molecules; 0.10 eV in the final-state part alone). In tests on Al, Cu or Ru, a line moved by 0.02 eV on average and 0.07 at most with the holes twice as far apart, at the same coverage (6 holes, in PBEsol); by 0.01 eV on average and 0.02 at most with a finer k-mesh (6 holes, in PBEsol); by 0.04 eV on average and 0.14 at most with a cutoff of 600 eV and exact projectors (6 holes, in r²SCAN). At the top of a tall species the holes' distance moved one by 0.11 eV. No thicker slab of a metal was tested. No shift of a surface species from a free molecule was checked against measurements, and such a one also has the error of the face's vacuum level. The lines are for this coverage, and include the field of the species in the other cells. In three PBEsol tests outside metals, a quarter of the coverage moved a line by 0.14 to 0.37 eV, or 14 to 27% of the species' change to the vacuum level. A line also depends on its structure: bonds 0.02 Å shorter moved one molecule's Hf 4f by 0.22 eV.", "substrate": {"about": "Its own lines are of a hole in a supercell of 64 atoms of the bulk crystal, at the slab's calculated lattice. The scales' crystals have lattices of their own, so even a pure metal's line can differ a little from the one that sets its scale.", "binding_energy_eV": {"Cu 2p3/2": {"r²SCAN": 932.8, "RPBE": 932.81, "PBEsol": 932.81}}, "clean_face's_work_function_eV": {"r²SCAN": 4.85, "RPBE": 4.61, "PBEsol": 4.92}, "work_function_with_the_species_in_r²SCAN_eV": 4.96}, "lines": [{"line": "Zr 3d5/2", "atom": "Zr1", "which_is": "Zr in ZrCl4, bonded to 4 Cl, and to 5 Cu of the surface", "atoms_like_it_with_itself": 1, "bond_lengths_ang": {"Cl": [2.47, 2.48, 2.48, 2.48], "surface Cu": [2.43, 3.22, 3.24, 3.26, 3.26]}, "height_over_the_clean_face's_outermost_heavy_atom_ang": 2.2, "binding_energy_eV": {"r²SCAN": 180.59, "RPBE": 180.43, "PBEsol": 180.39}, "shifts": [{"from": "free ZrCl4's Zr bonded to 4 Cl", "eV": {"r²SCAN": -3.91, "RPBE": -3.95, "PBEsol": -3.64}, "initial-state_part_in_r²SCAN_eV": -0.55, "final-state_part_in_r²SCAN_eV": -3.36}], "in_r²SCAN": {"bader_charge_without_and_with_the_hole_e": [2.06, 1.69], "species'_gain_of_bader_electrons_with_the_hole": 1.19, "correction_for_the_hole's_images_already_included_eV": 0.0}}, {"line": "Cl 2p3/2", "atom": "Cl2", "which_is": "Cl in ZrCl4, bonded to Zr, and to Cu of the surface", "atoms_like_it_with_itself": 4, "bond_lengths_ang": {"Zr": [2.48], "surface Cu": [2.5]}, "height_over_the_clean_face's_outermost_heavy_atom_ang": 2.6, "binding_energy_eV": {"r²SCAN": 198.44, "RPBE": 198.46, "PBEsol": 198.46}, "shifts": [{"from": "free ZrCl4's Cl bonded to Zr", "eV": {"r²SCAN": -2.71, "RPBE": -2.83, "PBEsol": -2.63}, "initial-state_part_in_r²SCAN_eV": -0.2, "final-state_part_in_r²SCAN_eV": -2.51}], "in_r²SCAN": {"bader_charge_without_and_with_the_hole_e": [-0.63, -0.03], "species'_gain_of_bader_electrons_with_the_hole": 0.62, "correction_for_the_hole's_images_already_included_eV": -0.02}}, {"line": "Cu 2p3/2", "atom": "Cu3", "which_is": "surface Cu bonded to 9 Cu, and to Cl and Zr of the species", "atoms_like_it_with_itself": 4, "bond_lengths_ang": {"Cu": "2.52 to 2.61", "species Cl": [2.49], "species Zr": [3.26]}, "height_over_the_clean_face's_outermost_heavy_atom_ang": 0.1, "binding_energy_eV": {"r²SCAN": 932.59, "RPBE": 932.58, "PBEsol": 932.58}, "shifts": [{"from": "the substrate's own line", "eV": {"r²SCAN": -0.22, "RPBE": -0.23, "PBEsol": -0.23}, "initial-state_part_in_r²SCAN_eV": -0.28, "final-state_part_in_r²SCAN_eV": 0.06}], "in_r²SCAN": {"bader_charge_without_and_with_the_hole_e": [0.11, 0.61], "correction_for_the_hole's_images_already_included_eV": 0.0}}, {"line": "Cu 2p3/2", "atom": "Cu4", "which_is": "surface Cu bonded to 9 Cu, and to Zr of the species", "atoms_like_it_with_itself": 1, "bond_lengths_ang": {"Cu": "2.35 to 2.55", "species Zr": [2.43]}, "height_over_the_clean_face's_outermost_heavy_atom_ang": -0.3, "binding_energy_eV": {"r²SCAN": 933.35, "RPBE": 933.33, "PBEsol": 933.32}, "shifts": [{"from": "the substrate's own line", "eV": {"r²SCAN": 0.55, "RPBE": 0.52, "PBEsol": 0.51}, "initial-state_part_in_r²SCAN_eV": 0.83, "final-state_part_in_r²SCAN_eV": -0.28}], "in_r²SCAN": {"bader_charge_without_and_with_the_hole_e": [-0.39, 0.06], "correction_for_the_hole's_images_already_included_eV": 0.0}}], "agreement_of_the_functionals": {"shifts_whose_sign_they_agree_on": 4, "shifts_whose_sign_they_disagree_on": 0, "their_mean_span": "0.14 eV, or 8% of the shifts' mean size"}, "clean_face's_top_atoms'_binding_energies_in_r²SCAN_eV": ["Cu bonded to 9 Cu, 0.0 Å deep: 932.48", "Cu bonded to 12 Cu, 2.0 Å deep: 932.77"], "structure": {"about": "In Å, with z along the outward normal. The atoms with lines are numbered, and the rest of the species and the slab's nearest atoms follow.", "cell_ang": [[10.07, 0.0, 0.0], [-5.035, 8.721, 0.0], [0.0, 0.0, 19.0]], "atoms": ["Zr1 0.00 0.00 0.00", "Cl2 -1.74 1.72 0.38", "Cu3 -1.29 -2.18 -2.05", "Cu4 -0.01 -0.01 -2.43", "Cl 1.67 1.79 0.38", "Cl -1.68 -1.79 0.37", "Cl 1.74 -1.72 0.37", "Cu -1.29 0.72 -4.26", "Cu 0.00 -1.53 -4.23", "Cu 1.29 0.72 -4.26", "Cu 1.27 2.15 -2.04", "Cu -1.30 2.15 -2.05", "Cu -3.81 -2.21 -2.19", "Cu -2.55 -0.01 -2.21", "Cu 1.26 -2.19 -2.07", "Cu -2.54 -4.37 -2.20", "Cu 2.52 -0.01 -2.21", "Cu -0.01 -4.37 -2.19", "Cu -2.50 -1.49 -4.19", "Cu -1.26 -3.65 -4.19", "Cu -6.28 -2.21 -2.19", "Cu 0.00 2.85 -4.14", "Cu 1.22 -6.55 -2.19", "Cu -1.25 -6.55 -2.19", "Cu 2.51 -1.49 -4.20"]}, "run_times": ["the ground state of a slab in VASP, in PBEsol and then RPBE and then r²SCAN (69 atoms): 1,302 s on 16 vCPUs (AMD EPYC).", "a core hole of a slab in VASP, in PBEsol and then RPBE and then r²SCAN, 4 runs (69 atoms): 1,871 to 2,500 s each on 16 vCPUs (AMD EPYC)."]}